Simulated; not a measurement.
{"material": "VPt on β-Ga₂O₃(100)", "family": "contacts to zinc oxide and gallium oxide", "design": {"semiconductor": "beta-Ga2O3", "face": "(100)", "contact": "VPt"}, "name": "VPt on β-Ga₂O₃(100)", "semiconductor": "beta-Ga2O3", "semiconductor_face": "(100)", "contact": "VPt", "contact_structure": "relaxed from COD 1538690", "contact_space_group": "P4/mmm", "spin": "none, so any magnetic order is left out", "terminating_element": null, "segregated_element": null, "method": "Periodic cells of alternating semiconductor and contact, each with two interfaces and its own orientation of the contact, which takes the strain. The learned potential PET-MAD chose each cell's endings and arrangement. The DFT code then relaxed all but the semiconductor's middle in r²SCAN (PAW, 480 eV). A barrier joins r²SCAN's Fermi level to the bulk's HSE06 band edges through the electrostatic potential in that middle. It and the interface energy are means of the cell's two interfaces. The interface energy is against the bulk semiconductor and the strained contact, whose strain energy is the learned potential's, at the chemical potentials given, which are in the middle of any range that is left free, and against the pure element for any added atoms. That with no reservoir has each cell at the potentials that favour it least, of those that the two crystals allow. A relaxation has settled once its forces are under 0.12 eV/Å and the next step promises under 0.03 eV, or once they are under 0.35 eV/Å and two steps have gained under 0.03 eV.", "check_against_measurements": {"summary": "This method failed its comparison with measurements on such contacts. Against published electron barriers of 28 contacts on ZnO and β-Ga₂O₃, it was 0.57 eV off (root mean square), and 0.28 eV too low on average. The difference between two contacts was 0.75 eV off, which is worse than the 0.25 eV of predicting none, as it makes barriers vary with the metal far more than measured ones do. Compounds and interface energies are unchecked. That comparison came before the search was made to favour stoichiometric faces, and a rerun of most of its cases was still worse than predicting none. The calculated gaps of ZnO and β-Ga₂O₃ are only 2.50 and 4.19 eV, against a measured 3.35 (as quoted in Allen's thesis, University of Canterbury, 2008) and 4.88 (as quoted by Mock et al., Physical Review B 96, 245205, 2017), so hole barriers are probably too low. So these values are this method's, and aren't known to be a real contact's.", "properties": {}}, "notes": ["every interface is clean and at 0 K; the search lets the outer 3 to 4 Å of each crystal mix, which for a reactive metal can take up most or all of the contact, as that may be only 11 Å thick", "the search is short and can miss the lowest arrangement, and the barriers have no image lowering or band bending", "the k-mesh is shifted to leave out the zone's centre, so states at a band's very edge aren't sampled; a negative barrier means that the Fermi level lies in the band, and its size is rough", "in choosing the cells, any more or less O than a stoichiometric face has was priced at whichever end of the semiconductor's range of chemical potentials favours it least"], "caution": "Some of these results are doubtful; see the notes after them.", "electron_barrier_eV": 0.43, "hole_barrier_eV": 3.76, "hse06_band_gap_eV": 4.19, "interface_energy_J_per_m2": 0.5, "interface_energy_with_no_reservoir_J_per_m2": 1.89, "values_are": "means over the cells", "cells_without_a_result": 0, "barrier_standard_error_eV": 0.26, "barrier_standard_error_is": "from the difference between a cell's two interfaces", "chemical_potentials_against_the_elements_eV": {"Ga": -2.61, "O": -1.74, "V": -0.62, "Pt": -0.62}, "cells": [{"contact_face": "(100)", "contact_strains_percent": [2.6, -1.1], "area_angstrom2": 52.9, "formula": "Ga52O83Pt25V30", "electron_barrier_eV": 0.33, "hole_barrier_eV": 3.86, "interface_energy_J_per_m2": 0.22, "rough_electron_barriers_at_the_semiconductors_upper_and_lower_faces_from_the_field_in_its_middle_eV": [0.43, 0.24], "k_mesh": [4, 4, 1], "largest_force_eV_per_angstrom": 0.088, "relaxation_settled": true, "thickest_mixed_layer_angstrom": 1.6, "contact_atoms": 55, "contact_atoms_over_3.6_angstrom_from_the_semiconductors": 31, "structure_from_the_learned_potential": {"lattice_angstrom": [[3.038, 5.808, 0.0], [-6.077, 5.808, 0.0], [2.842, -3.243, 41.994]], "species": ["V", "V", "V", "V", "V", "Pt", "Pt", "Pt", "Pt", "V", "Pt", "V", "V", "O", "V", "Ga", "V", "O", "Ga", "O", "O", "O", "O", "O", "O", "O", "O", "O", "Ga", "Ga", "Ga", "Ga", "Ga", "Ga", "O", "O", "O", "O", "O", "O", "Ga", "Ga", "Ga", "Ga", "Ga", "Ga", "O", "O", "O", "O", "O", "O", "O", "O", "O", "O", "O", "O", "Ga", "Ga", "Ga", "Ga", "Ga", "Ga", "O", "O", "O", "O", "O", "O", "Ga", "Ga", "Ga", "Ga", "Ga", "Ga", "O", "O", "O", "O", "O", "O", "O", "O", "O", "O", "O", "O", "Ga", "Ga", "Ga", "Ga", "Ga", "Ga", "O", "O", "O", "O", "O", "O", "Ga", "Ga", "Ga", "Ga", "Ga", "Ga", "O", "O", "O", "O", "O", "O", "O", "O", "O", "O", "O", "O", "Ga", "Ga", "Ga", "Ga", "Ga", "Ga", "O", "O", "O", "O", "O", "O", "Ga", "Ga", "Ga", "Ga", "Ga", "Ga", "O", "O", "O", "O", "O", "O", "O", "O", "O", "O", "O", "Ga", "O", "V", "V", "V", "V", "V", "Ga", "Pt", "Pt", "Pt", "Pt", "Pt", "V", "V", "V", "V", "V", "Pt", "Pt", "Pt", "Pt", "Pt", "V", "V", "V", "V", "V", "Pt", "Pt", "Pt", "Pt", "Pt", "V", "V", "V", "V", "V", "Pt", "Pt", "Pt", "Pt", "Pt"], "cartesian_positions_angstrom": [[0.322, 2.676, -17.063], [-3.334, 9.601, -17.073], [-3.978, 4.972, -17.062], [-1.49, 6.196, -17.008], [0.92, 7.364, -16.895], [-3.668, 7.276, -15.712], [0.79, 5.005, -15.641], [-1.248, 8.486, -15.682], [-1.929, 4.07, -15.609], [-5.939, 5.966, -15.464], [0.074, 2.54, -14.464], [-3.437, 9.505, -14.395], [0.647, 7.341, -14.295], [-5.398, 5.161, -13.81], [-3.672, 4.386, -13.826], [-0.803, 4.406, -13.213], [-1.672, 7.446, -13.274], [-3.033, 5.995, -13.049], [-4.54, 7.206, -12.962], [-0.293, 6.17, -13.097], [-0.146, 8.696, -12.879], [-3.102, 8.635, -12.711], [-4.709, 7.343, -11.053], [-1.551, 7.461, -11.08], [-1.395, 4.278, -11.203], [-1.496, 1.693, -10.959], [-1.458, 10.065, -10.945], [1.461, 4.205, -10.91], [-3.027, 2.904, -10.877], [-3.006, 8.932, -10.811], [-0.007, 2.912, -10.675], [-1.509, 5.864, -10.126], [1.498, 5.87, -10.051], [-4.55, 5.808, -9.966], [-0.034, 5.866, -9.042], [-2.987, 5.867, -9.044], [-0.022, 0.051, -9.008], [-3.047, 8.679, -8.928], [-3.016, 2.927, -8.945], [-0.005, 2.909, -8.821], [-1.506, 8.731, -7.887], [-1.549, 2.933, -7.811], [1.544, 2.942, -7.814], [-0.009, 5.756, -7.052], [-3.028, 5.759, -7.048], [-3.038, 11.562, -7.041], [-4.55, 4.55, -7.062], [-1.525, 4.551, -6.984], [1.521, 4.558, -6.998], [-1.513, 7.159, -6.912], [-4.543, 7.145, -6.906], [1.504, 7.144, -6.896], [-3.04, 5.96, -5.074], [0.007, 0.151, -5.075], [-0.004, 5.961, -5.071], [-3.038, 8.578, -4.931], [0.0, 2.77, -4.931], [0.0, 8.578, -4.931], [-1.519, 7.369, -4.864], [-4.557, 7.369, -4.864], [-1.519, 1.561, -4.864], [-3.038, 4.38, -4.054], [-3.038, 10.188, -4.054], [0.0, 4.38, -4.054], [-1.519, 4.423, -3.02], [-4.557, 4.423, -3.02], [1.519, 4.423, -3.02], [-1.519, 7.234, -2.931], [-4.557, 7.234, -2.931], [1.519, 7.234, -2.931], [0.0, 7.276, -1.897], [-3.038, 7.276, -1.897], [0.0, 1.469, -1.897], [-1.519, 4.288, -1.087], [-1.519, 10.096, -1.087], [1.519, 4.288, -1.087], [0.0, 3.079, -1.02], [-3.038, 3.079, -1.02], [-3.038, 8.886, -1.02], [0.0, 5.69, -0.913], [-3.038, 5.69, -0.913], [-3.038, 11.498, -0.913], [-1.519, 4.504, 0.913], [-4.557, 4.504, 0.913], [1.519, 4.504, 0.913], [-1.519, 7.116, 1.02], [-4.557, 7.116, 1.02], [1.519, 7.116, 1.02], [0.0, 5.907, 1.087], [-3.038, 5.907, 1.087], [0.0, 0.099, 1.087], [-1.519, 2.918, 1.897], [-1.519, 8.726, 1.897], [1.519, 2.918, 1.897], [0.0, 2.961, 2.931], [-3.038, 2.961, 2.931], [-3.038, 8.769, 2.931], [0.0, 5.772, 3.02], [-3.038, 5.772, 3.02], [-3.038, 11.58, 3.02], [1.519, 5.814, 4.054], [-1.519, 5.814, 4.054], [-4.557, 5.814, 4.054], [0.0, 2.826, 4.864], [0.0, 8.634, 4.864], [-3.038, 8.634, 4.864], [-4.557, 7.424, 4.931], [-1.519, 1.616, 4.931], [-1.519, 7.424, 4.931], [1.518, 4.232, 5.068], [-1.519, 4.232, 5.064], [-1.518, 10.043, 5.067], [-3.041, 3.044, 6.89], [-0.006, 3.046, 6.902], [-3.029, 8.854, 6.901], [-3.033, 5.658, 6.987], [-3.04, 11.458, 6.996], [-0.005, 5.64, 6.992], [-1.528, 4.442, 7.039], [1.522, 4.442, 7.041], [-4.554, 4.453, 7.044], [-0.007, 7.258, 7.825], [-0.007, 1.455, 7.843], [-3.024, 7.268, 7.85], [-4.557, 7.257, 8.88], [1.497, 7.274, 8.895], [-1.498, 7.284, 8.914], [1.531, 4.344, 9.001], [-1.55, 4.337, 9.008], [-1.494, 10.157, 9.016], [-0.005, 4.328, 9.999], [-3.023, 10.164, 10.032], [-3.038, 4.414, 10.066], [-4.544, 7.401, 10.776], [1.534, 7.262, 10.79], [-1.554, 7.25, 10.823], [-0.045, 2.72, 10.899], [-2.997, 8.565, 10.916], [-0.012, 5.917, 10.977], [-3.054, 5.99, 11.041], [0.007, 0.125, 11.036], [0.032, 8.65, 11.14], [-4.538, 7.238, 12.739], [1.332, 4.354, 12.784], [-1.358, 7.167, 12.792], [1.401, 6.999, 12.79], [-4.383, 4.616, 13.001], [-0.292, 8.777, 13.069], [-1.724, 4.797, 13.104], [0.008, 0.088, 13.124], [-0.023, 5.526, 13.193], [-3.034, 6.093, 13.32], [1.27, 2.876, 13.954], [-1.055, 1.849, 14.443], [-2.31, 9.797, 14.678], [-2.665, 7.481, 15.551], [1.595, 5.355, 15.549], [-0.672, 4.042, 15.575], [-0.134, 8.697, 15.588], [-5.068, 6.398, 15.614], [1.323, 2.912, 16.903], [-0.5, 6.412, 16.93], [-2.877, 5.231, 16.943], [-1.067, 1.765, 17.075], [-2.321, 9.884, 17.17], [-2.594, 7.541, 18.292], [1.643, 5.234, 18.281], [-0.179, 8.718, 18.284], [-5.031, 6.408, 18.312], [-0.805, 4.111, 18.28], [-2.308, 9.885, 19.668], [-1.085, 1.755, 19.646], [-2.916, 5.232, 19.65], [1.341, 2.918, 19.637], [-0.489, 6.405, 19.64], [-2.609, 7.564, 20.989], [1.645, 5.236, 20.967], [-0.182, 8.722, 20.995], [-5.043, 6.408, 20.991], [-0.788, 4.078, 20.96], [-2.297, 9.891, 22.338], [-1.11, 1.749, 22.289], [-2.929, 5.237, 22.287], [1.352, 2.915, 22.296], [-0.478, 6.405, 22.302], [-2.623, 7.578, 23.679], [1.649, 5.232, 23.638], [-0.192, 8.73, 23.731], [-5.038, 6.41, 23.679], [-0.788, 4.049, 23.622]]}, "structure_relaxed_in_r2scan": {"lattice_angstrom": [[3.038, 5.808, 0.0], [-6.077, 5.808, 0.0], [2.787, -3.132, 42.025]], "species": ["V", "V", "V", "V", "V", "Pt", "Pt", "Pt", "Pt", "V", "Pt", "V", "V", "O", "V", "Ga", "V", "O", "Ga", "O", "O", "O", "O", "O", "O", "O", "O", "O", "Ga", "Ga", "Ga", "Ga", "Ga", "Ga", "O", "O", "O", "O", "O", "O", "Ga", "Ga", "Ga", "Ga", "Ga", "Ga", "O", "O", "O", "O", "O", "O", "O", "O", "O", "O", "O", "O", "Ga", "Ga", "Ga", "Ga", "Ga", "Ga", "O", "O", "O", "O", "O", "O", "Ga", "Ga", "Ga", "Ga", "Ga", "Ga", "O", "O", "O", "O", "O", "O", "O", "O", "O", "O", "O", "O", "Ga", "Ga", "Ga", "Ga", "Ga", "Ga", "O", "O", "O", "O", "O", "O", "Ga", "Ga", "Ga", "Ga", "Ga", "Ga", "O", "O", "O", "O", "O", "O", "O", "O", "O", "O", "O", "O", "Ga", "Ga", "Ga", "Ga", "Ga", "Ga", "O", "O", "O", "O", "O", "O", "Ga", "Ga", "Ga", "Ga", "Ga", "Ga", "O", "O", "O", "O", "O", "O", "O", "O", "O", "O", "O", "Ga", "O", "V", "V", "V", "V", "V", "Ga", "Pt", "Pt", "Pt", "Pt", "Pt", "V", "V", "V", "V", "V", "Pt", "Pt", "Pt", "Pt", "Pt", "V", "V", "V", "V", "V", "Pt", "Pt", "Pt", "Pt", "Pt", "V", "V", "V", "V", "V", "Pt", "Pt", "Pt", "Pt", "Pt"], "cartesian_positions_angstrom": [[0.474, 2.557, -17.154], [-3.185, 9.451, -17.1], [-3.836, 4.808, -17.123], [-1.392, 6.05, -17.107], [1.022, 7.245, -16.885], [-3.578, 7.145, -15.773], [0.889, 4.917, -15.758], [-1.142, 8.294, -15.726], [-1.834, 3.944, -15.703], [-5.854, 5.809, -15.501], [0.15, 2.343, -14.603], [-3.36, 9.418, -14.495], [0.739, 7.323, -14.23], [-5.273, 5.03, -13.883], [-3.538, 4.368, -13.922], [-0.426, 4.463, -13.647], [-1.637, 7.428, -13.256], [-2.98, 5.973, -13.085], [-4.502, 7.187, -12.954], [-0.22, 6.181, -13.039], [-0.112, 8.697, -12.88], [-3.064, 8.607, -12.725], [-4.694, 7.364, -11.035], [-1.539, 7.468, -11.032], [-1.472, 4.241, -10.971], [-1.492, 1.68, -10.928], [-1.473, 10.067, -10.879], [1.472, 4.201, -10.87], [-2.994, 2.96, -10.863], [-2.998, 8.913, -10.818], [-0.04, 2.958, -10.683], [-1.519, 5.867, -10.082], [1.495, 5.872, -10.041], [-4.562, 5.83, -9.953], [-0.025, 5.876, -8.994], [-3.012, 5.903, -8.99], [-0.029, 0.051, -8.97], [-3.053, 8.7, -8.898], [-3.034, 2.917, -8.895], [0.001, 2.893, -8.802], [-1.518, 8.738, -7.874], [-1.547, 2.933, -7.818], [1.537, 2.943, -7.809], [-0.011, 5.753, -7.051], [-3.035, 5.755, -7.044], [-3.046, 11.558, -7.037], [-4.559, 4.547, -6.999], [-1.529, 4.546, -6.954], [1.514, 4.549, -6.946], [-1.519, 7.163, -6.871], [-4.549, 7.147, -6.864], [1.506, 7.147, -6.858], [-3.045, 5.967, -5.041], [0.0, 0.159, -5.042], [-0.008, 5.969, -5.039], [-3.038, 8.578, -4.931], [0.0, 2.77, -4.931], [0.0, 8.578, -4.931], [-1.519, 7.369, -4.864], [-4.557, 7.369, -4.864], [-1.519, 1.561, -4.864], [-3.038, 4.38, -4.054], [-3.038, 10.188, -4.054], [0.0, 4.38, -4.054], [-1.519, 4.423, -3.02], [-4.557, 4.423, -3.02], [1.519, 4.423, -3.02], [-1.519, 7.234, -2.931], [-4.557, 7.234, -2.931], [1.519, 7.234, -2.931], [0.0, 7.276, -1.897], [-3.038, 7.276, -1.897], [0.0, 1.469, -1.897], [-1.519, 4.288, -1.087], [-1.519, 10.096, -1.087], [1.519, 4.288, -1.087], [0.0, 3.079, -1.02], [-3.038, 3.079, -1.02], [-3.038, 8.886, -1.02], [0.0, 5.69, -0.913], [-3.038, 5.69, -0.913], [-3.038, 11.498, -0.913], [-1.519, 4.504, 0.913], [-4.557, 4.504, 0.913], [1.519, 4.504, 0.913], [-1.519, 7.116, 1.02], [-4.557, 7.116, 1.02], [1.519, 7.116, 1.02], [0.0, 5.907, 1.087], [-3.038, 5.907, 1.087], [0.0, 0.099, 1.087], [-1.519, 2.918, 1.897], [-1.519, 8.726, 1.897], [1.519, 2.918, 1.897], [0.0, 2.961, 2.931], [-3.038, 2.961, 2.931], [-3.038, 8.769, 2.931], [0.0, 5.772, 3.02], [-3.038, 5.772, 3.02], [-3.038, 11.58, 3.02], [1.519, 5.814, 4.054], [-1.519, 5.814, 4.054], [-4.557, 5.814, 4.054], [0.0, 2.826, 4.864], [0.0, 8.634, 4.864], [-3.038, 8.634, 4.864], [-4.557, 7.424, 4.931], [-1.519, 1.616, 4.931], [-1.519, 7.424, 4.931], [1.517, 4.223, 5.036], [-1.524, 4.224, 5.033], [-1.524, 10.035, 5.037], [-3.048, 3.054, 6.859], [-0.012, 3.053, 6.87], [-3.039, 8.86, 6.872], [-3.042, 5.671, 6.949], [-3.048, 11.471, 6.95], [-0.014, 5.653, 6.936], [-1.534, 4.453, 7.036], [1.514, 4.453, 7.034], [-4.561, 4.463, 7.04], [-0.02, 7.26, 7.809], [-0.017, 1.46, 7.836], [-3.043, 7.272, 7.851], [-4.574, 7.26, 8.861], [1.485, 7.276, 8.857], [-1.51, 7.294, 8.88], [1.516, 4.357, 8.962], [-1.548, 4.352, 8.976], [-1.503, 10.162, 8.98], [-0.008, 4.337, 9.998], [-3.036, 10.164, 10.004], [-3.044, 4.422, 10.042], [-4.559, 7.377, 10.796], [1.519, 7.268, 10.773], [-1.565, 7.268, 10.813], [-0.051, 2.708, 10.833], [-3.022, 8.562, 10.856], [-0.022, 5.939, 10.936], [-3.071, 6.008, 10.978], [-0.03, 0.112, 11.008], [0.041, 8.658, 11.081], [-4.555, 7.226, 12.748], [1.28, 4.338, 12.739], [-1.362, 7.199, 12.74], [1.415, 7.001, 12.762], [-4.436, 4.592, 12.939], [-0.223, 8.829, 13.061], [-1.771, 4.826, 13.104], [-0.138, -0.088, 13.095], [-0.028, 5.602, 13.2], [-3.035, 6.137, 13.326], [1.358, 2.92, 13.959], [-0.962, 1.794, 14.414], [-2.228, 9.763, 14.652], [-2.626, 7.455, 15.542], [1.643, 5.307, 15.557], [-0.605, 3.997, 15.581], [-0.06, 8.665, 15.557], [-5.009, 6.33, 15.572], [1.404, 2.866, 16.822], [-0.466, 6.39, 16.852], [-2.757, 5.197, 16.882], [-0.995, 1.725, 17.028], [-2.27, 9.848, 17.154], [-2.538, 7.494, 18.263], [1.701, 5.19, 18.266], [-0.12, 8.676, 18.27], [-4.985, 6.381, 18.28], [-0.75, 4.078, 18.269], [-2.267, 9.842, 19.619], [-1.019, 1.721, 19.594], [-2.849, 5.192, 19.605], [1.393, 2.874, 19.601], [-0.436, 6.371, 19.614], [-2.557, 7.528, 20.94], [1.697, 5.198, 20.939], [-0.125, 8.68, 20.967], [-4.984, 6.365, 20.955], [-0.734, 4.04, 20.937], [-2.234, 9.855, 22.313], [-1.074, 1.705, 22.273], [-2.877, 5.196, 22.256], [1.405, 2.872, 22.28], [-0.451, 6.361, 22.277], [-2.561, 7.552, 23.623], [1.699, 5.205, 23.6], [-0.146, 8.7, 23.699], [-4.954, 6.337, 23.626], [-0.741, 3.996, 23.6]]}}, {"contact_face": "(001)", "contact_strains_percent": [1.2, -3.3], "area_angstrom2": 35.3, "formula": "Ga35O55Pt15V15", "electron_barrier_eV": 0.53, "hole_barrier_eV": 3.66, "interface_energy_J_per_m2": 0.79, "rough_electron_barriers_at_the_semiconductors_upper_and_lower_faces_from_the_field_in_its_middle_eV": [0.02, 1.04], "k_mesh": [6, 4, 1], "largest_force_eV_per_angstrom": 0.065, "relaxation_settled": true, "thickest_mixed_layer_angstrom": 0.3, "contact_atoms": 30, "contact_atoms_over_3.6_angstrom_from_the_semiconductors": 15, "structure_from_the_learned_potential": {"lattice_angstrom": [[0.0, 5.808, 0.0], [-6.077, 0.0, 0.0], [0.537, -1.163, 39.256]], "species": ["Pt", "Pt", "Pt", "Pt", "Pt", "Ga", "V", "V", "O", "O", "Ga", "O", "O", "O", "O", "O", "O", "Ga", "Ga", "Ga", "Ga", "O", "O", "O", "O", "Ga", "Ga", "Ga", "Ga", "O", "O", "O", "O", "O", "O", "O", "O", "Ga", "Ga", "Ga", "Ga", "O", "O", "O", "O", "Ga", "Ga", "Ga", "Ga", "O", "O", "O", "O", "O", "O", "O", "O", "Ga", "Ga", "Ga", "Ga", "O", "O", "O", "O", "Ga", "Ga", "Ga", "Ga", "O", "O", "O", "O", "O", "O", "O", "O", "Ga", "Ga", "Ga", "Ga", "O", "O", "O", "O", "Ga", "Ga", "Ga", "Ga", "O", "O", "O", "O", "O", "O", "O", "Ga", "V", "V", "V", "Pt", "Pt", "Pt", "Pt", "Pt", "V", "V", "V", "V", "V", "Pt", "Pt", "Pt", "Pt", "Pt", "V", "V", "V", "V", "V"], "cartesian_positions_angstrom": [[-5.389, 0.014, -16.234], [-2.982, 1.172, -16.22], [-0.544, 2.315, -16.133], [-4.205, 3.5, -16.08], [-1.731, 4.635, -15.846], [-1.509, 0.895, -14.126], [-5.85, 4.241, -14.04], [-3.351, 4.308, -13.882], [-6.015, 0.109, -13.256], [-3.139, 0.163, -13.165], [-4.577, 1.416, -12.903], [-5.922, 2.835, -12.983], [-3.167, 2.848, -12.927], [-4.58, 1.541, -11.025], [-1.512, 4.296, -10.977], [-1.512, 1.71, -10.978], [-4.557, 4.179, -10.925], [-2.974, 3.013, -10.813], [-0.055, 3.015, -10.795], [-1.515, 0.104, -10.062], [-4.557, -0.04, -9.973], [-3.024, 0.069, -9.0], [-0.012, 0.066, -8.995], [-3.04, 2.895, -8.894], [-6.073, 2.896, -8.884], [-1.521, 2.931, -7.842], [-4.554, 2.927, -7.839], [-3.033, 5.752, -7.04], [-0.006, 5.749, -7.039], [-4.555, 4.55, -7.0], [-1.52, 4.539, -6.974], [-1.52, 1.343, -6.88], [-4.556, 1.342, -6.88], [-3.038, 0.154, -5.054], [0.001, 0.154, -5.055], [-3.038, 2.77, -4.931], [0.0, 2.77, -4.931], [-1.519, 1.561, -4.864], [-4.557, 1.561, -4.864], [-3.038, 4.38, -4.054], [0.0, 4.38, -4.054], [-1.519, 4.423, -3.02], [-4.557, 4.423, -3.02], [-1.519, 1.426, -2.931], [-4.557, 1.426, -2.931], [0.0, 1.469, -1.897], [-3.038, 1.469, -1.897], [-1.519, 4.288, -1.087], [-4.557, 4.288, -1.087], [0.0, 3.079, -1.02], [-3.038, 3.079, -1.02], [0.0, 5.69, -0.913], [-3.038, 5.69, -0.913], [-1.519, 4.504, 0.913], [-4.557, 4.504, 0.913], [-1.519, 1.308, 1.02], [-4.557, 1.308, 1.02], [0.0, 0.099, 1.087], [-3.038, 0.099, 1.087], [-1.519, 2.918, 1.897], [-4.557, 2.918, 1.897], [0.0, 2.961, 2.931], [-3.038, 2.961, 2.931], [0.0, 5.772, 3.02], [-3.038, 5.772, 3.02], [-4.557, 0.006, 4.054], [-1.519, 0.006, 4.054], [0.0, 2.826, 4.864], [-3.038, 2.826, 4.864], [-4.557, 1.616, 4.931], [-1.519, 1.616, 4.931], [-4.561, 4.235, 5.073], [-1.515, 4.236, 5.079], [-3.045, 3.045, 6.897], [-6.07, 3.044, 6.916], [-3.042, 5.654, 6.998], [-6.073, 5.642, 7.036], [-4.552, 4.441, 7.041], [-1.526, 4.445, 7.045], [-3.058, 1.46, 7.841], [-6.057, 1.457, 7.86], [-1.53, 1.488, 8.884], [-4.547, 1.465, 8.953], [-1.543, 4.327, 9.018], [-4.53, 4.333, 9.016], [-6.07, 4.325, 9.993], [-3.041, 4.411, 10.075], [-1.518, 1.44, 10.751], [-4.57, 1.443, 10.886], [-0.092, 0.101, 10.949], [-6.008, 2.74, 10.956], [-2.984, 2.802, 11.051], [-3.067, 0.171, 11.086], [-1.26, 1.511, 12.685], [-4.85, 4.488, 12.748], [-1.27, 4.038, 12.848], [-2.724, 2.828, 13.055], [-0.376, 5.677, 13.079], [-5.76, 2.794, 13.132], [-4.232, 0.346, 13.404], [-3.67, 2.333, 15.238], [-6.058, 1.152, 15.33], [-2.445, 5.798, 15.407], [-1.189, 3.482, 15.492], [-4.867, 4.647, 15.501], [-0.596, 5.248, 17.322], [-5.467, 2.875, 17.327], [-4.259, 0.62, 17.298], [-3.055, 4.071, 17.309], [-1.85, 1.738, 17.273], [-0.008, 1.166, 19.292], [-4.863, 4.653, 19.277], [-3.647, 2.329, 19.264], [-2.432, 5.817, 19.272], [-1.221, 3.489, 19.252], [-0.636, 5.181, 21.234], [-5.492, 2.91, 21.231], [-4.258, 0.617, 21.211], [-3.027, 4.042, 21.241], [-1.803, 1.785, 21.252]]}, "structure_relaxed_in_r2scan": {"lattice_angstrom": [[0.0, 5.808, 0.0], [-6.077, 0.0, 0.0], [0.564, -1.188, 39.257]], "species": ["Pt", "Pt", "Pt", "Pt", "Pt", "Ga", "V", "V", "O", "O", "Ga", "O", "O", "O", "O", "O", "O", "Ga", "Ga", "Ga", "Ga", "O", "O", "O", "O", "Ga", "Ga", "Ga", "Ga", "O", "O", "O", "O", "O", "O", "O", "O", "Ga", "Ga", "Ga", "Ga", "O", "O", "O", "O", "Ga", "Ga", "Ga", "Ga", "O", "O", "O", "O", "O", "O", "O", "O", "Ga", "Ga", "Ga", "Ga", "O", "O", "O", "O", "Ga", "Ga", "Ga", "Ga", "O", "O", "O", "O", "O", "O", "O", "O", "Ga", "Ga", "Ga", "Ga", "O", "O", "O", "O", "Ga", "Ga", "Ga", "Ga", "O", "O", "O", "O", "O", "O", "O", "Ga", "V", "V", "V", "Pt", "Pt", "Pt", "Pt", "Pt", "V", "V", "V", "V", "V", "Pt", "Pt", "Pt", "Pt", "Pt", "V", "V", "V", "V", "V"], "cartesian_positions_angstrom": [[-5.444, 0.014, -16.277], [-3.04, 1.189, -16.265], [-0.575, 2.33, -16.165], [-4.25, 3.51, -16.146], [-1.796, 4.646, -15.998], [-1.501, 0.79, -14.248], [-5.842, 4.18, -14.089], [-3.346, 4.272, -13.914], [-5.998, 0.097, -13.334], [-3.182, 0.127, -13.215], [-4.589, 1.388, -12.904], [-5.9, 2.861, -12.928], [-3.187, 2.848, -12.9], [-4.576, 1.525, -11.011], [-1.513, 4.289, -10.941], [-1.509, 1.706, -10.942], [-4.553, 4.17, -10.861], [-2.977, 3.002, -10.837], [-0.048, 3.009, -10.824], [-1.515, 0.098, -10.048], [-4.556, -0.039, -9.956], [-3.021, 0.066, -8.971], [-0.013, 0.062, -8.967], [-3.037, 2.899, -8.886], [-6.072, 2.903, -8.878], [-1.518, 2.931, -7.853], [-4.552, 2.929, -7.851], [-3.031, 5.748, -7.037], [-0.003, 5.746, -7.036], [-4.554, 4.544, -6.973], [-1.518, 4.533, -6.95], [-1.518, 1.342, -6.861], [-4.555, 1.343, -6.863], [-3.038, 0.162, -5.03], [0.002, 0.162, -5.03], [-3.038, 2.77, -4.931], [0.0, 2.77, -4.931], [-1.519, 1.561, -4.864], [-4.557, 1.561, -4.864], [-3.038, 4.38, -4.054], [0.0, 4.38, -4.054], [-1.519, 4.423, -3.02], [-4.557, 4.423, -3.02], [-1.519, 1.426, -2.931], [-4.557, 1.426, -2.931], [0.0, 1.469, -1.897], [-3.038, 1.469, -1.897], [-1.519, 4.288, -1.087], [-4.557, 4.288, -1.087], [0.0, 3.079, -1.02], [-3.038, 3.079, -1.02], [0.0, 5.69, -0.913], [-3.038, 5.69, -0.913], [-1.519, 4.504, 0.913], [-4.557, 4.504, 0.913], [-1.519, 1.308, 1.02], [-4.557, 1.308, 1.02], [0.0, 0.099, 1.087], [-3.038, 0.099, 1.087], [-1.519, 2.918, 1.897], [-4.557, 2.918, 1.897], [0.0, 2.961, 2.931], [-3.038, 2.961, 2.931], [0.0, 5.772, 3.02], [-3.038, 5.772, 3.02], [-4.557, 0.006, 4.054], [-1.519, 0.006, 4.054], [0.0, 2.826, 4.864], [-3.038, 2.826, 4.864], [-4.557, 1.616, 4.931], [-1.519, 1.616, 4.931], [-4.558, 4.226, 5.04], [-1.515, 4.227, 5.047], [-3.041, 3.044, 6.87], [-6.069, 3.043, 6.883], [-3.037, 5.654, 6.959], [-6.068, 5.648, 6.98], [-4.55, 4.442, 7.04], [-1.518, 4.446, 7.044], [-3.052, 1.454, 7.834], [-6.058, 1.451, 7.85], [-1.524, 1.486, 8.855], [-4.547, 1.469, 8.91], [-1.53, 4.33, 8.984], [-4.533, 4.332, 8.984], [-6.065, 4.329, 9.997], [-3.035, 4.399, 10.052], [-1.517, 1.432, 10.749], [-4.57, 1.447, 10.867], [-0.078, 0.115, 10.909], [-6.024, 2.734, 10.918], [-2.982, 2.794, 11.006], [-3.058, 0.183, 10.997], [-1.273, 1.489, 12.677], [-4.785, 4.462, 12.599], [-1.261, 4.025, 12.827], [-2.747, 2.824, 13.042], [-0.349, 5.687, 13.114], [-5.755, 2.803, 13.122], [-4.227, 0.26, 13.36], [-3.715, 2.306, 15.224], [-6.102, 1.143, 15.353], [-2.484, 5.771, 15.406], [-1.227, 3.463, 15.445], [-4.917, 4.633, 15.458], [-0.613, 5.223, 17.273], [-5.508, 2.869, 17.298], [-4.285, 0.626, 17.252], [-3.108, 4.039, 17.259], [-1.854, 1.728, 17.217], [-0.048, 1.154, 19.246], [-4.893, 4.647, 19.254], [-3.68, 2.32, 19.207], [-2.475, 5.8, 19.228], [-1.248, 3.483, 19.235], [-0.668, 5.175, 21.191], [-5.524, 2.888, 21.16], [-4.284, 0.644, 21.172], [-3.05, 4.027, 21.209], [-1.848, 1.763, 21.202]]}}], "notes_on_the_results": {"notes": ["in cells 1 and 2 one or more of the contact's atoms have at least four O neighbours, as in their oxide, which the mixed layer's thickness can miss; the barrier is that of this reacted interface", "in cell 1 the two interfaces together hold much more O than the semiconductor's formula gives, as the search could add and remove atoms; a real contact with less O to draw on could have another barrier", "at electron barriers under 0.31 eV the Fermi level is inside r²SCAN's own conduction band, whose electrons may hold the barrier up", "in 1 of its 2 cells the two crystals have mixed, so the interface isn't abrupt: the barrier there is that of the mixed layer found, and not of the contact's own crystal and face, and the interface energy includes the heat of that reaction, as far as this thin cell and short search let it go", "the search could add or remove atoms at the chemical potentials given, as if from a reservoir, and the interface energy includes what that gained; had the two crystals been their only source, with pure elements left over, the same cells would give 1.89 J/m², or less if those elements reacted in turn", "the valence edge is the highest level on the k-mesh, without spin–orbit coupling, so the gap and the hole barrier may be a little over this method's converged values"]}, "run_times": ["structure search with the learned potential PET-MAD, 2 runs (120 to 190 atoms): 559 to 975 s each on 16 vCPUs (AMD EPYC).", "r²SCAN relaxation, 2 runs (120 to 190 atoms): 200 to 539 s each on 16 vCPUs (AMD EPYC, Intel Xeon).", "r²SCAN single point (190 atoms): 1,380 s on 16 vCPUs (Intel Xeon).", "r²SCAN single point (120 atoms): 129 s on 16 vCPUs (AMD EPYC)."]}